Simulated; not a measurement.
{"formula": "TiSnO4", "space_group": "Cm", "property": "point defect", "of": {"defect": "N on O's site", "site": ["O", "2a", 0.7909, 0, 0.4534]}, "method": {"name": "HSE06 supercell at one k-point, with the atoms held where r²SCAN left them after a search in PBEsol, and corrected for its size", "program": "VASP 6.6.1, with our DFT code for the band gap and the permittivities, and pydefect 0.10.1 for the correction"}, "notes": ["Only the nearest neighbours are listed, so longer bonds may be left out.", "In such a compound of Ti, HSE06's gap may be too wide as well as too narrow, and the levels' depths err with it.", "The remaining notes are on the crystal's structure and ground state.", "The gap in r²SCAN is typically 20 to 30% too narrow, by our tests."], "caution": "Some of these results are doubtful; see the notes after them.", "values": {"host_band_gap_eV": 3.67, "stable_charges": null, "transition_levels": [{"charges": "+3/0", "above_valence_band_eV": null, "below_conduction_band_eV": null}, {"charges": "0/-1", "above_valence_band_eV": 1.76, "below_conduction_band_eV": 1.91}]}, "structure": {"cell": {"a": 9.078, "b": 6.603, "c": 7.346, "beta": 112.33}, "sites": [["Ti", "2a", 0, 0, 0], ["Ti", "2a", 0.02, 0, 0.5073], ["Ti", "2a", 0.3414, 0, 0.8175], ["Sn", "2a", 0.343, 0, 0.317], ["Sn", "2a", 0.6761, 0, 0.1499], ["Sn", "2a", 0.6811, 0, 0.6532], ["O", "2a", 0.1153, 0, 0.7772], ["O", "2a", 0.2446, 0, 0.5303], ["O", "2a", 0.4383, 0, 0.1052], ["O", "2a", 0.5667, 0, 0.8463], ["O", "2a", 0.7909, 0, 0.4534], ["O", "2a", 0.9136, 0, 0.1893], ["O", "4b", 0.0144, 0.297, 0.4802], ["O", "4b", 0.1692, 0.1922, 0.1442], ["O", "4b", 0.351, 0.3019, 0.829]], "relaxed_in": "r²SCAN", "starting_structure": "a calculated one from the Materials Project"}, "ground_state": {"method": "r²SCAN", "program": "our DFT code", "energy_above_hull_meV_per_atom": 34, "magnetic_order": "none"}, "notes_on_the_results": {"notes": ["Charges from +3 to −1 were calculated, in a supercell of 90 atoms whose images lie 9.9 Å apart. There, at one mean-value k-point, away from Γ, VASP relaxed 18 defect structures with PBEsol, and then, with r²SCAN, the best at each charge that the defect held. A relaxation stops, often at its first step in the second functional, once it is predicted to gain under 4 meV more in the first or 8 meV in the second, and that gain is counted. One that runs out of steps may have up to 50 meV left. The size correction (after Kumagai and Oba) uses a static permittivity of 19 to 59 by axis. Of three sites it is on the one that is lowest at a charge of −1, by 0.00 and 0.13 eV in PBEsol. Its other charges were started only there, and on another site its levels may differ. Of the nine sites that O has, only three were calculated.", "VASP then ran HSE06 on five of the defect's structures and on the perfect cell, with the atoms held. Those are the states that were stable in r²SCAN or might become so, and the hybrid hasn't tested any other charge. The valence-band top is the perfect cell's highest level, moved by r²SCAN's step from its k-point to the true top, and the gap of 3.7 eV is HSE06's by our DFT code. These values leave out spin–orbit coupling, which hardly changes the ground state's gap.", "The study in r²SCAN has these doubts. The closed shell at a charge of +1 came out unstable beside a stable open one, from whose structure it wasn't started. So a lower form or spin of it may have been missed, and its energy and levels aren't settled. The hybrid ran only on its structures, so a level beside a charge of +1 isn't settled here either.", "As the Fermi level rises through the gap, the defect's charge seems to go from +3 to 0, then −1. (+3/0) isn't settled, and came out 1.09 eV above the valence-band top and 2.58 eV below the conduction-band bottom. It takes more than one electron at once (negative U), and there the charge +2 lies 0.18 eV higher and +1 lies 1.48 eV higher. (0/−1) lies 1.76 eV above the valence-band top and 1.91 eV below the conduction-band bottom.", "Counting from the valence-band top, the study from r²SCAN's energies, in the same gap, has (+3/0) at 0.96 eV; (0/−1) at 1.78 eV. Not all of that study's levels are settled.", "At a charge of −1, it has 1 Ti at 1.85 Å and 2 Sn at 2.04 Å, where O had 1 Ti at 1.96 Å and 2 Sn at 2.07 Å. At a charge of 0, with one unpaired electron and 78% of the atoms' spin on one N, it has 1 Ti at 2.06 Å and 2 Sn at 2.10 Å, where O had 1 Ti at 1.96 Å and 2 Sn at 2.07 Å. At a charge of +3, it has 1 O at 1.23 Å, 1 Ti at 2.01 Å and 1 Sn at 2.06 Å, where O had 1 Ti at 1.96 Å and 2 Sn at 2.07 Å (of which 1 Sn is now 3.91 Å away), and lies 1.6 Å off the site.", "At a charge of +3, HSE06 leaves a force of 2.2 eV/Å, net of any in the perfect cell, on an atom, so that state might gain up to some tenths of an eV by relaxing.", "The remaining notes are on the crystal's structure and ground state.", "Another structure of this formula, one from the Materials Project in space group Cmmm, lies 9 meV per atom below the crystal."], "on_the_method": {"known_error": "Only two deep acceptors' levels were checked, which were 0.06 and 0.13 eV deeper than measured."}}, "run_times": {"this_property": ["Our DFT code, r²SCAN single point (18 atoms, 48 k-points): 13 s on 4 vCPUs (AMD EPYC).", "Our DFT code, HSE06 single point (18 atoms, 48 k-points): 56 s on 16 vCPUs (AMD EPYC).", "Our DFT code, r²SCAN single point with band energies (18 atoms, 100 k-points, bands at 4 k-points): 22 s on 4 vCPUs (AMD EPYC).", "Our DFT code, r²SCAN DFPT Γ-point phonons, permittivity and Born charges with their ground state (18 atoms, 75 k-points, further k-points of its own for the field's response): 65 s on 16 vCPUs (AMD EPYC).", "pydefect, finite-size charge corrections, 23 runs: 2 to 3 s each on 4 vCPUs (AMD EPYC), summing to 50 s.", "Its runs, timed or not, include those on the perfect crystal, and the semilocal search for the defect's structures."]}}